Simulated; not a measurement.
{"formula": "NaTlMgF6", "space_group": "P4_2nm", "property": "relaxed structure and formation energy", "method": {"name": "r²SCAN", "program": "our DFT code", "known_error": "On oxides and halides in our tests, it missed measured formation enthalpies by 0.07 eV per atom and volumes by 1% on average. Its competing phases and elements may have used any of our builds. Put on one zero, their energies agreed within 0.13 meV per atom in nine of ten, but about one magnetic run in fifty ended in another state."}, "notes": ["A learned potential took the relaxation's first steps, and DFT finished it. No distortion of lower symmetry was looked for, except any that an order of spins or orbitals brings, so the crystal may be unstable against one.", "The values with spin–orbit coupling rest on a further run, with no atom moved. All the others leave it out. In our tests on six compounds, our DFT code and VASP differed by 0.01 eV per atom on average in the coupling's effect on the formation energy.", "The hull is built from a list of measured and predicted phases of these elements, in the same method. Most of those were relaxed by a learned potential and then loosely by DFT, which in a few left the potential's cell as it was.", "Without spin–orbit coupling, which lowers free atoms of Tl, Pb, Bi and Po, the cohesive energy is too high.", "A label such as F1 counts that element's sites, in the structure's order.", "The formation energy is relative to bcc Na, hcp Tl, hcp Mg and F₂ molecules.", "Our list of phases has no other structure of this formula, so none was compared.", "The gap of a halide in r²SCAN is typically 25 to 35% too narrow, by our tests."], "values": {"formation_energy_eV_per_atom": -2.842, "energy_above_hull_meV_per_atom": 21, "cohesive_energy_eV_per_atom": 3.97, "band_gap_eV": 4.15, "gap_is_direct": false, "least_direct_gap_eV": 4.21, "density_g_per_cm3": 5.01, "volume_Å3_per_atom": 13.48, "magnetic_order": "none", "formation_energy_with_spin_orbit_eV_per_atom": -2.827, "band_gap_with_spin_orbit_eV": 4.12, "least_direct_gap_with_spin_orbit_eV": 4.2, "dimensions_of_bonding": 3, "is_polar": true, "nearest_neighbours_Å": {"Mg–F": 1.99, "Tl–F": 2.17, "Na–F": 2.22}, "neighbours": {"Na": "6 F (2 at 2.22, 2 at 2.26 and 2 at 2.28 Å) [NaF₆ octahedron, angles 73 to 103°]", "Tl": "6 F (2 at 2.17, 2 at 2.18 and 2 at 2.19 Å) [TlF₆ octahedron, angles 72 to 101°]", "Mg": "6 F (2 at 1.99, 2 at 2.00 and 2 at 2.01 Å) [MgF₆ octahedron, angles 79 to 98°]", "F1": "1 Mg at 2.01 Å, 1 Tl at 2.19 Å and 1 Na at 2.22 Å", "F2": "1 Mg at 1.99 Å, 1 Tl at 2.17 Å and 1 Na at 2.26 Å", "F3": "1 Mg at 2.00 Å, 1 Tl at 2.18 Å and 1 Na at 2.28 Å"}, "shortest_distances_of_other_pairs_Å": {"Na–Tl": 3.29, "Na–Mg": 3.3, "Tl–Mg": 3.32}, "lowest_mixture_of_other_formulas": [{"formula": "NaTlF4", "space_group": "P4/mmm", "share_of_atoms": 0.667, "formation_energy_eV_per_atom": -2.377, "structure_is_by_analogy": true}, {"formula": "MgF2", "space_group": "P4_2/mnm", "share_of_atoms": 0.333, "formation_energy_eV_per_atom": -3.835, "structure_is_from": "the Materials Project"}], "energy_above_that_mixture_meV_per_atom": 21}, "structure": {"cell": {"a": 4.949, "c": 9.907}, "sites": [["Na", "2a", 0, 0, 0], ["Tl", "2a", 0, 0, 0.3324], ["Mg", "2a", 0, 0, 0.6672], ["F", "4c", 0.1833, 0.1833, 0.5112], ["F", "4c", 0.1914, 0.1914, 0.8161], ["F", "4c", 0.2144, 0.2144, 0.1733]], "relaxed_in": "r²SCAN", "before_relaxation": {"source": "a calculated one from the Alexandria database", "space_group": "P4_2nm", "cell": {"a": 5.037, "c": 10.058}, "sites": [["Na", "2a", 0, 0, 0], ["Tl", "2a", 0, 0, 0.3325], ["Mg", "2a", 0, 0, 0.6678], ["F", "4c", 0.182, 0.182, 0.5114], ["F", "4c", 0.1919, 0.1919, 0.8158], ["F", "4c", 0.2145, 0.2145, 0.1741]]}}, "notes_on_the_results": {"notes": ["Through its 6 F, Na shares edges with 1 Tl and 1 Mg, and corners with 4 Tl and 4 Mg. Through its 6 F, Tl shares edges with 1 Na and 1 Mg, and corners with 4 Na and 4 Mg. Through its 6 F, Mg shares edges with 1 Na and 1 Tl, and corners with 4 Na and 4 Tl.", "No moments survive from a start with parallel spins.", "The band gap is indirect, from R to Γ. The least direct gap lies at Γ."]}, "run_times": {"relaxation_and_ground_state": ["The learned potential PET-MAD, first guess at the structure, which DFT may not use (18 atoms): 10 s on 4 vCPUs (Intel Xeon).", "Our DFT code, r²SCAN single point, 3 runs (18 atoms): from 8 s (32 k-points) to 20 s (75 k-points, spin-polarised) on 4 vCPUs (Intel Xeon), summing to 45 s.", "Our DFT code, r²SCAN relaxation (18 atoms, 75 k-points, 4 steps): 13 s on 4 vCPUs (Intel Xeon).", "Our DFT code, r²SCAN single point with band energies (18 atoms, 75 k-points, bands at 46 k-points): 6 s on 16 vCPUs (AMD EPYC).", "Our DFT code, r²SCAN single point with band energies (18 atoms, 75 k-points, bands at 15 k-points): 22 s on 4 vCPUs (Intel Xeon).", "Our DFT code, r²SCAN+SOC single point with band energies (18 atoms, 32 k-points, bands at 11 k-points): 15 s on 16 vCPUs (Intel Xeon).", "Together these used 12 vCPU-minutes."]}}